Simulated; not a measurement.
{"formula": "La5CdSi2", "space_group": "I4/mcm", "property": "electric field gradients and quadrupole couplings", "method": {"name": "r²SCAN", "program": "dft", "known_error": "In our tests on 74 crystals, 83 quadrupole couplings of various elements lay typically 10% from the measured ones, and within 25% four times in five, though small ones can be far off."}, "notes": ["The gradients are for atoms at rest. Vzz is the tensor's principal value of largest size. A coupling is the size of eQVzz/h, for the isotope's tabulated quadrupole moment Q (Stone, IAEA, INDC(NDS)-0833, 2021). A site's number counts its element's sites in the structure's order."], "caution": "Some of these results are doubtful; see the notes after them.", "values": {"sites": {"La1": {"Vzz_1e21_V_per_m2": 16.7, "asymmetry": 0.0, "Vzz_axis": "along c", "isotope": "139La", "quadrupole_coupling_size_MHz": 82.9, "highest_NQR_line_MHz": 17.8}, "La2": {"Vzz_1e21_V_per_m2": -1.56, "asymmetry": 0.45, "Vzz_axis": "at right angles to c", "isotope": "139La", "quadrupole_coupling_size_MHz": 7.77, "highest_NQR_line_MHz": 1.63}, "Cd": {"Vzz_1e21_V_per_m2": -0.63, "asymmetry": 0.0}, "Si": {"Vzz_1e21_V_per_m2": 2.57, "asymmetry": 0.19}}}, "structure": {"cell": {"a": 8.009, "c": 15.218}, "sites": [["La", "4c", 0, 0, 0], ["La", "16l", 0.1779, 0.6779, 0.1385], ["Cd", "4a", 0, 0, 0.25], ["Si", "8h", 0.3873, 0.8873, 0]], "relaxed_in": "r²SCAN", "starting_structure": "a calculated one from the Alexandria database"}, "ground_state": {"method": "r²SCAN", "program": "dft", "energy_above_hull_meV_per_atom": 14, "magnetic_order": "none"}, "notes_on_the_results": {"notes": ["At Cd and Si, a coarser mesh of k-points may change the gradient by up to a quarter, or by 0.04 × 10²¹ V/m² where it is small."]}, "run_times": {"this_property": ["r²SCAN single point with electric field gradients, 2 runs (16 atoms): 8 s (200 k-points) and 11 s (432 k-points) on 16 vCPUs (AMD EPYC)."]}}